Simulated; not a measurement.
{"formula": "KCuPu2Cl8", "space_group": "P-1", "property": "refractive index and optical absorption", "method": {"name": "r²SCAN+rVV10 by independent particles, moved to HSE06's gap, without excitons, local fields, phonons or spin–orbit coupling", "program": "dft", "known_error": "We have no test on magnets, and in our tests on 54 other crystals with direct gaps over 1.2 eV, it missed the refractive index measured below the gap by 3% on average."}, "notes": ["Spin–orbit coupling, which is left out, splits a partly filled f shell, and may change the gap and this spectrum markedly.", "The onsets share the error of HSE06's gap. We have no test on such magnets, and in our tests on four magnetic dioxides of actinides HSE06 missed the measured gap by 0.3 eV on average.", "Coordinates of k are in the reciprocal axes of the conventional cell.", "The remaining notes are on the crystal's structure and ground state.", "r²SCAN binds monovalent Cu in halides too weakly against divalent Cu and the metal, by 0.3 to 0.5 eV for each Cu atom in our tests against measurement. So it makes the real CuCl, CuBr and CuI unstable, and halides with less Cu too stable.", "A partly filled 5f shell has several states in r²SCAN, and a calculation can end in one that is up to 0.1 eV per atom above the lowest, with another gap and another ranking of the magnetic orders.", "r²SCAN puts the filled 5f levels of plutonium too high and the empty ones too low, so the real gap may be much wider than r²SCAN's, as it was by 1.5 to 2 eV in our tests of three dioxides.", "r²SCAN+rVV10 can choose the wrong magnetic order, or give one to a crystal that really has none."], "caution": "Some of these results are doubtful; see the notes after them.", "structure": {"cell": {"a": 5.164, "b": 7.211, "c": 8.828, "alpha": 98.01, "beta": 90.38, "gamma": 96.27}, "sites": [["K", "1a", 0, 0, 0], ["Cu", "1b", 0, 0, 0.5], ["Pu", "2i", 0.4396, 0.4768, 0.7417], ["Cl", "2i", 0.0392, 0.1734, 0.7136], ["Cl", "2i", 0.0418, 0.3708, 0.2372], ["Cl", "2i", 0.4601, 0.7346, 0.5347], ["Cl", "2i", 0.4633, 0.7314, 0.0187]], "relaxed_in": "r²SCAN+rVV10", "starting_structure": "a calculated one from the Alexandria database"}, "values": {"refractive_index_at_long_wavelengths": 1.81, "electronic_permittivity": 3.26, "refractive_index_at_589_nm": 1.85, "refractive_index_at_589_nm_by_polarisation": {"at 42° from a": 1.81, "at 52° from a": 1.86, "at 36° from c": 1.88}, "birefringence_at_long_wavelengths": 0.058, "birefringence_at_589_nm": 0.073, "abbe_number": 17, "onset_of_direct_absorption_at_1_per_μm_eV": 2.83, "onset_above_band_gap_eV": 0.07, "onset_of_direct_absorption_at_10_per_μm_eV": 3.63, "direct_absorption_at_589_nm_per_μm": 0, "efficiency_of_an_ideal_solar_cell_0.5_μm_thick_by_direct_absorption_percent": 6.4}, "ground_state": {"method": "r²SCAN+rVV10", "program": "dft", "energy_above_hull_meV_per_atom": 66, "magnetic_order": "ferromagnetic", "kind_of_order_is_decided_in_this_method": false}, "notes_on_the_results": {"notes": ["Every transition is moved up by 2.04 eV, which makes the least direct gap 2.77 eV, as in HSE06. That is also its band gap, to within 0.02 eV.", "The transition across r²SCAN+rVV10's least direct gap, at the zone-boundary point k = (0.5, 0, 0), is forbidden or nearly so: its Kane energy 2|p|²/m is under 0.01 eV. No transition at that point up to 3.0 eV higher has a mean Kane energy of 1 eV.", "Some polarisation reaches 1 per μm at 2.79 eV, and at 2.98 eV all of them do, a spread of 0.19 eV. The first polarisation lies at 51° from b and the last at 44° from a, 80° apart.", "Up to 10 eV, the mean ε₂, smoothed by 0.1 eV, has peaks of 0.69 at 3.2 eV, 1.4 at 5.9 eV and 1.4 at 6.6 eV.", "Sunlight (AM1.5G) offers 3.5 mA/cm² above the band gap of 2.76 eV, of which a film 500 nm thick on a mirror, with no reflection at its front, absorbs 2.8. With only the radiative loss of a perfect absorber with that gap, a film's efficiency would be 6.4%. That is as uncertain as the absorption near the edge.", "The shift exceeds the gap that it corrects, so the strength of the absorption near the edge is uncertain. Where that absorption is strong, the index is uncertain too, even at long wavelengths. In a magnet one shift for all transitions is crude, and those within an ion's own shell, which colour many such crystals, are missing. With Pu, spin–orbit coupling could lower the edge by anything from almost nothing to about 1.2 eV, and no value from this spectrum is corrected for that. If p, d or f levels of Pu form a band edge, spin–orbit coupling mixes them, which can brighten a weak or forbidden transition, though not one that parity forbids, and can shrink the spread between polarisations. r²SCAN+rVV10 misplaces the f levels of Pu, so the transitions from or to them are unreliable.", "The remaining notes are on the crystal's structure and ground state.", "The crystal's relaxation moved far from the starting structure.", "The crystal's strongest bonds, judged by their lengths, formed layers before its relaxation, and now form a three-dimensional network.", "The ground state's moments on plutonium are the spins alone, without the orbital moments that spin–orbit coupling brings. The real moments on plutonium, and their order, may be quite different, or they may vanish.", "The magnetic order is undecided, since the lowest states are too close to rank with confidence."]}, "run_times": {"this_property": ["HSE06 single point with band energies, 2 runs (12 atoms, 24 k-points, bands at 5 k-points, spin-polarised): 18 to 19 min each on 16 vCPUs (Intel Xeon).", "PBEsol+U single point, 2 runs (12 atoms, 8 k-points, spin-polarised): 20 to 30 s each on 4 vCPUs (Intel Xeon).", "PBEsol+U search for the lowest filling of the orbitals (12 atoms, 8 k-points, spin-polarised, light settings): 65 s on 4 vCPUs (Intel Xeon).", "r²SCAN+rVV10 single point with independent-particle optics, 2 runs (12 atoms, 120 k-points, spin-polarised): 3.4 min (1 k-point for the optics, 43 empty bands) and 11 min (83 empty bands, k·p interpolation between the k-points) on 16 vCPUs (Intel Xeon).", "Together these used 14 vCPU-hours."]}}